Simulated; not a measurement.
{"material": "amorphous SiO₂/largely crystalline HfO₂ with an oxide layer of Cs", "family": "dipole layers between amorphous silica and largely crystalline hafnia", "design": {"dopant": "Cs", "codopant": null, "share": 50}, "added_cations_1e14_per_cm2": {"Cs": 7.26}, "method": "Learned potentials made this structure. NEP89 quenched the two films, and PET-MAD relaxed them, and then, with every mass set to 25 u, melted the middle of the stack at 5000 K, held it at 3200 K for 4.5 ps, cooled it to 1400 K in 9 ps and then to 100 K, and relaxed it. r²SCAN at 500 eV (PAW, Γ point, dipole correction) then relaxed it for up to 12 steps, towards 0.12 eV/Å. Atoms tagged 0 stayed where the potentials put them, and those tagged 2 moved as one body. The undoped stacks' and crystalline oxides' values were calculated beforehand in the DFT code, with the same PAW files. A threshold shift is the vacuum step of a blank, which is the same stack with a layer of HfO₂, less this stack's.", "check_against_measurements": "This method missed its check: for six elements, differences between mean shifts were 0.32 V off, where 0.25 was allowed and predicting no change gives 0.44. That supports a large change's direction, and not its size. The other quantities are unchecked. No measured shift was compared for Cs.", "limits": "There is no silicon channel, gate metal or fixed charge, and the layer was put at the interface by hand. The potentials have no explicit long-range electrostatics. PET-MAD's energies favour large dipoles more than r²SCAN's do, so it probably exaggerates differences between layers. The slab's free faces can set its gap. The melt's height is fixed by an assumed volume for each oxide, which the added thickness mostly repeats.", "note": "This is one small glass. Its step scatters from glass to glass by 0.6 to 1.2 V, depending on the layer, so only the mean of many is a prediction. A state's shares are as the DFT code divides it among the atoms, and another division would give other shares.", "zero_of_the_shifts": "The blank only adds HfO₂ to HfO₂, which should shift nothing, yet its vacuum step lies 0.26 ± 0.05 V from that of the stack with no layer, for an unknown cause. So the zero of these shifts is unsure by about that much, and those from the blank were mostly more negative than the measured ones.", "threshold_shift_of_all_cells_V": {"mean": -2.41, "standard_error": 0.131, "cells": 118, "mean_from_the_stack_with_no_layer": -2.133}, "r2SCAN": {"vacuum_step_hafnia_less_silica_eV": 1.235, "slab_gap_eV": 2.662, "highest_filled_state_shares": {"Si": 0.0, "O": 0.95, "Hf": 0.05, "Cs": 0.0}, "lowest_empty_state_shares": {"Si": 0.22, "O": 0.67, "Hf": 0.01, "Cs": 0.1}, "threshold_shift_V": -2.396, "largest_force_left_eV_per_angstrom": 0.079, "dopants": {"Cs": {"effective_coordination_number": 5.07, "oxygen_bond_angstrom": 3.022, "share_of_its_oxygens_on_Si": 0.38, "share_of_its_oxygens_on_Hf": 0.62}}, "Si_O_Si_bridges": 48, "oxygens_on_one_Si": 1, "O_O_bonds": 0}, "structure_from_the_learned_potentials": {"cell_angstrom": [10.5, 10.5, 31.0], "elements": "Si Si O O Si O Si O Si Si O O O O O O Si O O Si O O Si O O O O O Si O O O O Si O O Si Si O O Si O Si Si O O Si Si O O O O O O Si O O O O O O O Si O O Si O Si Si O O Si O O O O O O Hf O Hf O O O Hf O O O O O O O Hf O O Hf O O O Hf O Hf Hf Hf Hf O Hf O Hf Hf O Hf O O O O O Hf O O Hf Hf O O Hf Hf O O O O O O O O O Hf Hf O O O Hf O Hf Hf Cs Cs O O Cs Cs Cs Cs Cs O O Cs", "tags": "010100001110000111011110010011111110011000011100010101100011100111101110222111122111211111221222111121221221211221212112212121111211122211211112111111111111", "positions_angstrom": [[4.026, 0.804, 6.271], [8.092, 3.735, 11.922], [7.85, 9.579, 5.425], [7.675, 6.645, 10.071], [6.425, 9.243, 6.183], [7.815, 1.216, 8.639], [9.622, 6.257, 6.1], [5.628, 2.714, 8.918], [4.749, 7.87, 11.102], [2.859, 2.427, 10.964], [1.231, 5.508, 11.832], [0.784, 2.546, 5.58], [5.471, 4.987, 5.632], [0.204, 5.222, 5.4], [9.85, 6.064, 7.719], [5.338, 7.72, 9.573], [6.938, 2.119, 9.653], [1.742, 9.828, 9.537], [6.724, 6.075, 7.692], [6.319, 6.464, 9.187], [10.437, 4.355, 9.858], [3.652, 3.754, 10.427], [0.472, 4.135, 11.371], [9.876, 7.841, 5.753], [8.093, 5.905, 5.591], [4.423, 9.342, 11.608], [2.8, 4.302, 5.52], [1.184, 4.244, 7.593], [7.467, 6.775, 11.666], [6.418, 1.163, 10.833], [1.542, 6.288, 9.329], [2.308, 1.838, 9.573], [7.332, 2.603, 12.837], [4.694, 4.005, 9.211], [5.596, 5.175, 9.838], [3.598, 0.368, 7.805], [8.024, 10.09, 8.549], [1.907, 6.664, 10.87], [5.951, 7.232, 12.065], [4.524, 2.376, 6.115], [1.084, 0.961, 5.884], [5.212, 10.276, 5.799], [9.383, 9.387, 5.995], [8.722, 9.474, 11.524], [9.679, 3.774, 12.283], [3.794, 1.648, 12.003], [1.238, 4.073, 5.981], [2.177, 0.593, 8.593], [4.113, 4.438, 7.772], [3.46, 10.084, 14.197], [6.049, 7.687, 5.784], [3.485, 6.822, 11.198], [2.629, 0.649, 5.403], [8.087, 9.471, 10.04], [6.758, 1.069, 12.408], [6.734, 9.429, 7.785], [9.28, 9.691, 7.6], [1.032, 0.646, 7.471], [7.806, 3.317, 10.378], [1.52, 2.966, 11.725], [1.192, 8.007, 11.35], [10.432, 10.447, 5.302], [4.257, 4.004, 6.215], [8.001, 0.002, 12.559], [7.648, 5.277, 12.329], [1.271, 9.611, 11.079], [10.22, 10.01, 11.393], [0.467, 5.274, 8.613], [3.823, 0.028, 12.711], [8.514, 7.943, 12.16], [2.166, 10.416, 12.09], [6.55, 6.152, 6.098], [5.46, 9.795, 24.886], [7.925, 8.376, 23.544], [2.91, 9.919, 24.999], [6.774, 3.368, 17.204], [3.412, 2.001, 19.096], [0.215, 1.228, 23.028], [2.722, 4.864, 20.674], [10.433, 9.947, 25.042], [9.761, 1.372, 24.689], [4.096, 6.445, 20.754], [0.141, 8.153, 22.919], [5.829, 1.742, 19.835], [9.528, 4.71, 24.556], [2.21, 4.85, 18.783], [8.873, 5.541, 17.062], [9.524, 6.833, 20.207], [5.07, 4.662, 18.674], [0.004, 4.753, 22.782], [3.021, 6.576, 24.927], [7.949, 4.524, 23.372], [4.019, 1.843, 20.94], [0.525, 3.035, 24.836], [8.394, 6.402, 25.017], [6.681, 9.98, 23.316], [7.344, 6.606, 21.559], [1.654, 9.786, 21.398], [5.415, 5.116, 22.885], [0.179, 4.753, 17.722], [5.489, 1.32, 23.08], [5.862, 5.303, 20.613], [4.164, 8.259, 24.438], [1.854, 3.031, 23.31], [6.85, 5.334, 17.479], [2.677, 8.286, 23.023], [1.566, 9.982, 23.393], [2.098, 2.967, 21.297], [4.216, 1.072, 24.69], [7.891, 8.175, 20.038], [1.487, 6.392, 21.313], [9.586, 8.051, 24.594], [0.334, 6.462, 24.898], [5.239, 8.399, 22.751], [2.755, 4.824, 23.083], [6.945, 9.644, 21.127], [5.742, 1.763, 25.698], [5.077, 2.492, 17.988], [7.334, 9.257, 18.468], [8.612, 2.982, 25.398], [6.89, 6.351, 23.5], [9.166, 5.078, 21.061], [8.0, 0.892, 23.968], [3.818, 3.387, 16.543], [4.284, 4.96, 24.592], [3.555, 8.461, 20.692], [7.511, 4.145, 20.589], [1.729, 5.682, 16.428], [1.991, 8.225, 19.409], [3.44, 3.036, 24.761], [4.635, 8.597, 19.044], [5.404, 0.606, 17.438], [5.273, 6.015, 16.364], [5.513, 6.788, 24.874], [2.694, 1.168, 23.169], [1.648, 6.486, 23.329], [5.769, 10.209, 19.253], [9.557, 9.369, 20.042], [5.972, 4.315, 25.378], [4.478, 3.816, 21.028], [3.531, 5.162, 17.216], [4.276, 10.348, 20.851], [0.506, 8.243, 20.686], [6.802, 2.829, 24.458], [8.548, 1.542, 20.917], [10.355, 6.583, 14.434], [10.164, 4.203, 19.639], [6.862, 6.5, 19.105], [1.776, 2.022, 14.788], [2.812, 9.048, 16.824], [0.872, 1.172, 19.023], [8.392, 1.347, 16.386], [6.084, 8.93, 15.337], [5.543, 0.546, 13.255], [0.136, 3.075, 16.916], [4.795, 4.441, 13.675]]}, "structure_after_r2SCAN": {"cell_angstrom": [10.5, 10.5, 31.0], "elements": "Si Si O O Si O Si O Si Si O O O O O O Si O O Si O O Si O O O O O Si O O O O Si O O Si Si O O Si O Si Si O O Si Si O O O O O O Si O O O O O O O Si O O Si O Si Si O O Si O O O O O O Hf O Hf O O O Hf O O O O O O O Hf O O Hf O O O Hf O Hf Hf Hf Hf O Hf O Hf Hf O Hf O O O O O Hf O O Hf Hf O O Hf Hf O O O O O O O O O Hf Hf O O O Hf O Hf Hf Cs Cs O O Cs Cs Cs Cs Cs O O Cs", "tags": "010100001110000111011110010011111110011000011100010101100011100111101110222111122111211111221222111121221221211221212112212121111211122211211112111111111111", "positions_angstrom": [[4.026, 0.804, 6.271], [8.081, 3.744, 11.912], [7.85, 9.579, 5.425], [7.667, 6.632, 10.056], [6.425, 9.243, 6.183], [7.815, 1.216, 8.639], [9.622, 6.257, 6.1], [5.628, 2.714, 8.918], [4.746, 7.911, 11.085], [2.834, 2.442, 10.94], [1.24, 5.515, 11.804], [0.784, 2.546, 5.58], [5.471, 4.987, 5.632], [0.204, 5.222, 5.4], [9.85, 6.064, 7.719], [5.335, 7.74, 9.547], [6.937, 2.121, 9.657], [1.746, 9.823, 9.513], [6.724, 6.075, 7.692], [6.306, 6.474, 9.187], [10.422, 4.365, 9.848], [3.62, 3.767, 10.396], [0.462, 4.152, 11.365], [9.876, 7.841, 5.753], [8.093, 5.905, 5.591], [4.415, 9.384, 11.58], [2.8, 4.302, 5.52], [1.184, 4.244, 7.593], [7.452, 6.78, 11.652], [6.424, 1.154, 10.822], [1.546, 6.288, 9.308], [2.29, 1.86, 9.536], [7.356, 2.586, 12.815], [4.692, 4.006, 9.215], [5.578, 5.187, 9.83], [3.598, 0.368, 7.805], [8.024, 10.09, 8.549], [1.906, 6.678, 10.856], [5.953, 7.278, 12.03], [4.524, 2.376, 6.115], [1.084, 0.961, 5.884], [5.212, 10.276, 5.799], [9.383, 9.387, 5.995], [8.718, 9.467, 11.507], [9.665, 3.806, 12.269], [3.796, 1.657, 11.935], [1.238, 4.073, 5.981], [2.177, 0.593, 8.593], [4.113, 4.438, 7.772], [3.402, 10.191, 14.168], [6.049, 7.687, 5.784], [3.478, 6.871, 11.158], [2.629, 0.649, 5.403], [8.079, 9.458, 10.022], [6.761, 1.061, 12.398], [6.734, 9.429, 7.785], [9.28, 9.691, 7.6], [1.032, 0.646, 7.471], [7.798, 3.328, 10.364], [1.485, 2.957, 11.688], [1.164, 8.015, 11.306], [10.432, 10.447, 5.302], [4.257, 4.004, 6.215], [7.987, -0.02, 12.538], [7.612, 5.279, 12.308], [1.257, 9.616, 11.058], [10.206, 10.028, 11.346], [0.467, 5.274, 8.613], [3.813, 0.078, 12.69], [8.53, 7.931, 12.116], [2.153, 10.441, 12.041], [6.55, 6.152, 6.098], [4.988, 9.983, 24.734], [7.453, 8.564, 23.392], [2.438, 10.107, 24.848], [6.37, 3.528, 16.968], [3.009, 2.145, 18.941], [-0.256, 1.434, 22.873], [2.281, 5.059, 20.566], [9.961, 10.134, 24.89], [9.289, 1.56, 24.538], [3.67, 6.634, 20.558], [-0.334, 8.333, 22.761], [5.417, 1.931, 19.71], [9.056, 4.898, 24.405], [1.862, 5.013, 18.656], [8.525, 5.726, 16.981], [9.095, 7.02, 20.025], [4.725, 4.827, 18.52], [-0.451, 4.963, 22.626], [2.549, 6.764, 24.775], [7.478, 4.712, 23.221], [3.575, 2.034, 20.811], [0.053, 3.223, 24.684], [7.922, 6.59, 24.865], [6.209, 10.168, 23.164], [6.93, 6.776, 21.407], [1.204, 9.972, 21.246], [4.953, 5.298, 22.719], [-0.149, 4.953, 17.644], [5.017, 1.508, 22.929], [5.434, 5.498, 20.47], [3.692, 8.446, 24.286], [1.382, 3.219, 23.158], [6.496, 5.484, 17.386], [2.205, 8.473, 22.872], [1.094, 10.17, 23.241], [1.676, 3.144, 21.142], [3.744, 1.26, 24.538], [7.454, 8.37, 19.889], [1.056, 6.602, 21.152], [9.115, 8.239, 24.442], [-0.138, 6.65, 24.746], [4.763, 8.578, 22.594], [2.283, 5.011, 22.931], [6.486, 9.827, 20.973], [5.27, 1.95, 25.546], [4.699, 2.668, 17.884], [6.895, 9.462, 18.322], [8.14, 3.17, 25.246], [6.418, 6.538, 23.348], [8.733, 5.287, 20.904], [7.528, 1.08, 23.817], [3.434, 3.581, 16.42], [3.812, 5.147, 24.44], [3.1, 8.651, 20.547], [7.11, 4.36, 20.315], [1.39, 5.939, 16.363], [1.531, 8.423, 19.247], [2.969, 3.224, 24.609], [4.163, 8.809, 18.88], [5.025, 0.809, 17.3], [4.958, 6.155, 16.227], [5.041, 6.976, 24.722], [2.222, 1.355, 23.017], [1.176, 6.674, 23.177], [5.324, 10.396, 19.135], [9.108, 9.569, 19.887], [5.501, 4.503, 25.226], [4.05, 4.007, 20.832], [3.188, 5.355, 17.104], [3.833, 10.533, 20.718], [0.054, 8.439, 20.531], [6.33, 3.017, 24.307], [8.103, 1.748, 20.806], [10.011, 6.488, 14.408], [9.816, 4.399, 19.543], [6.418, 6.731, 18.951], [1.537, 2.071, 14.812], [2.329, 9.098, 16.679], [0.461, 1.368, 18.929], [8.051, 1.46, 16.446], [5.796, 9.008, 15.526], [5.526, 0.584, 13.237], [-0.184, 3.31, 16.769], [4.906, 4.185, 13.955]]}, "run_times": ["melt and quench of 2 cells with the learned potential PET-MAD, 64 runs (156 atoms): 2,062 to 5,764 s each on 4 vCPUs (AMD EPYC, Intel Xeon).", "r²SCAN relaxation, 125 runs (156 atoms): 145 to 1,074 s each on 16 vCPUs (AMD EPYC, Intel Xeon).", "HSE06 single point, 4 runs (156 atoms): 440 to 993 s each on 16 vCPUs (AMD EPYC, Intel Xeon)."]}